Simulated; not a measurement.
{"formula": "C14H15NO3", "space_group": "P2_1", "property": "orbital make-up of the electronic states", "method": {"name": "r²SCAN+rVV10, with Löwdin's projections of the states", "program": "our DFT code", "known_error": "In our tests on 61 crystals, our DFT code and VASP agreed within 0.05 eV on a centre and 1 point on a share nine times in ten, but another choice of orbitals often changes a share by 10 to 60% of itself, and typically moves a centre by 0.1 eV, or by 0.3 for an early metal's d and 0.7 for a metal's p."}, "notes": ["Our DFT code projects the states on free atoms' orbitals, made orthogonal by Löwdin's method, and our own script averages over energy, so counts and shares are approximate.", "A shell's centre is the mean energy of the middle 80% of its filled states, over all its element's atoms, and its marks are the means around their 10% and 90% points. Its count includes its share of the bonds, so a formally empty shell has one too.", "Energies are from the valence-band top, and states are counted down to −12 eV. A shell may have gaps between its marks, so its centre is a mean and needn't be a level. Weight in a distant band can pull a mark far out, and the centre too.", "The shares of the highest filled and the lowest empty state are means over any states that are degenerate with them. Those within 0.3 eV can differ, since a flatter band nearby can outweigh that state.", "The rest of the states lies in shells that aren't named, such as most elements' outer s, or in no orbital, as between the atoms.", "The remaining notes are on the crystal's structure and ground state.", "In a crystal of molecules, the gap in r²SCAN+rVV10 was typically 35 to 45% narrower than by G₀W₀ in our tests."], "caution": "Some of these results are doubtful; see the notes after them.", "values": {"filled_shells": {"C 2p": {"electrons_per_atom": 2.7, "centre_eV": -4.59, "lower_mark_eV": -8.8, "upper_mark_eV": -0.8}, "H 1s": {"electrons_per_atom": 0.7, "centre_eV": -5.09, "lower_mark_eV": -9.3, "upper_mark_eV": -2.4}, "O 2p": {"electrons_per_atom": 4.4, "centre_eV": -3.58, "lower_mark_eV": -7.6, "upper_mark_eV": -0.5}, "N 2p": {"electrons_per_atom": 3.6, "centre_eV": -4.51, "lower_mark_eV": -10.1, "upper_mark_eV": -0.3}}, "shares_within_0.3_eV_of_the_valence_band_top_percent": {"C 2p": 55, "O 2p": 21, "N 2p": 19, "H 1s": 3, "the rest": 2}, "shares_within_0.3_eV_of_the_conduction_band_bottom_percent": {"C 2p": 66, "O 2p": 23, "N 2p": 3, "H 1s": 2, "the rest": 6}, "shares_of_the_highest_filled_state_percent": {"C 2p": 47, "N 2p": 26, "O 2p": 21, "H 1s": 4, "the rest": 2}, "shares_of_the_lowest_empty_state_percent": {"C 2p": 68, "O 2p": 20, "N 2p": 2, "H 1s": 2, "the rest": 7}}, "structure": {"cell": {"a": 7.696, "b": 5.723, "c": 13.669, "beta": 97.54}, "sites": [["C", "2a", 0.019, 0, 0.2695], ["C", "2a", 0.1761, 0.1294, 0.9615], ["C", "2a", 0.1847, 0.0674, 0.5783], ["C", "2a", 0.1937, 0.9035, 0.3156], ["C", "2a", 0.2124, 0.9777, 0.8873], ["C", "2a", 0.2277, 0.0733, 0.06], ["C", "2a", 0.2488, 0.9912, 0.4192], ["C", "2a", 0.256, 0.5883, 0.2225], ["C", "2a", 0.2998, 0.7685, 0.9123], ["C", "2a", 0.3159, 0.8656, 0.0857], ["C", "2a", 0.3512, 0.7132, 0.011], ["C", "2a", 0.3693, 0.7954, 0.192], ["C", "2a", 0.4122, 0.0816, 0.4281], ["C", "2a", 0.4784, 0.0507, 0.3337], ["H", "2a", 0.0118, 0.4385, 0.8062], ["H", "2a", 0.0241, 0.1907, 0.2683], ["H", "2a", 0.0852, 0.449, 0.6884], ["H", "2a", 0.0699, 1.052, 0.6164], ["H", "2a", 0.1084, 0.2934, 0.944], ["H", "2a", 0.1736, 1.0216, 0.8103], ["H", "2a", 0.1434, 0.5594, 0.166], ["H", "2a", 0.2208, 0.2506, 0.5718], ["H", "2a", 0.1994, 0.1922, 0.1173], ["H", "2a", 0.2932, 0.9654, 0.6162], ["H", "2a", 0.3294, 0.651, 0.8544], ["H", "2a", 0.3305, 0.4266, 0.2347], ["H", "2a", 0.4207, 0.551, 0.0298], ["H", "2a", 0.4893, 0.1555, 0.4923], ["H", "2a", 0.5086, 0.7497, 0.2024], ["O", "2a", 0.1333, 0.9713, 0.4814], ["O", "2a", 0.1986, 0.6533, 0.314], ["O", "2a", 0.3728, 0.5831, 0.6859], ["N", "2a", 0.3402, 0.973, 0.2645]], "relaxed_in": "r²SCAN+rVV10", "starting_structure": "a measured one from the Crystallography Open Database"}, "ground_state": {"method": "r²SCAN+rVV10", "program": "our DFT code", "energy_above_hull_meV_per_atom": 213, "magnetic_order": "none"}, "notes_on_the_results": {"notes": ["What a shell has below the lowest energy that is counted, as in the 2s bands of N, O and F, is left out, so its count can be short. That limit may run through a band here, so the marks and centres of N 2p may depend on it.", "The remaining notes are on the crystal's structure and ground state.", "Its volume ends 5% smaller than in the measured structure from which it began. The calculation leaves out thermal and zero-point expansion."]}, "run_times": {"this_property": ["Our DFT code, r²SCAN+rVV10 single point with density of states (66 atoms, 60 k-points, 320-point k-mesh for the density of states): 7.3 min on 16 vCPUs (Intel Xeon)."]}}